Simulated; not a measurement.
{"formula": "Ba2MgSn7", "space_group": "P-4m2", "property": "relaxed structure and formation energy", "method": {"name": "r²SCAN", "program": "dft", "known_error": "On alloys and other crystals with few anions or none in our tests, it missed measured formation enthalpies by 0.05 eV per atom and volumes by 1.5% on average. Its competing phases and elements may have used any of our builds. Put on one zero, their energies agreed within 0.13 meV per atom in nine of ten, but about one magnetic run in fifty ended in another state."}, "notes": ["The values with spin–orbit coupling rest on a further run, with no atom moved. All the others leave it out.", "The hull is built from a list of measured and predicted phases of these elements, in the same method. Most of those were relaxed by a learned potential and then loosely by DFT, which in a few left the potential's cell as it was.", "The states at the Fermi level are averaged over about 0.1 eV.", "A label such as Sn1 counts that element's sites, in the structure's order.", "The formation energy is relative to bcc Ba, hcp Mg and grey Sn.", "Our list of phases has no other structure of this formula, so none was compared.", "r²SCAN puts grey tin, the reference for Sn, about 0.1 eV per atom too far below white tin, the metal (against the real difference in Mehl et al., arXiv:2010.07168). So a metal's formation energy can be about 0.1 eV too high for each Sn atom, as our fit to measured intermetallics also finds, with a wide scatter. That changes its energy above the hull only where elemental Sn is a competing phase."], "structure": {"cell": {"a": 5.274, "c": 11.747}, "sites": [["Ba", "2g", 0, 0.5, 0.2536], ["Mg", "1a", 0, 0, 0], ["Sn", "1b", 0.5, 0.5, 0], ["Sn", "1c", 0.5, 0.5, 0.5], ["Sn", "1d", 0, 0, 0.5], ["Sn", "2g", 0, 0.5, 0.6202], ["Sn", "2g", 0, 0.5, 0.8767]], "relaxed_in": "r²SCAN", "before_relaxation": {"source": "a calculated one from the Alexandria database", "space_group": "P-4m2", "cell": {"a": 5.08, "c": 12.807}, "sites": [["Ba", "2g", 0, 0.5, 0.2497], ["Mg", "1a", 0, 0, 0], ["Sn", "1b", 0.5, 0.5, 0], ["Sn", "1c", 0.5, 0.5, 0.5], ["Sn", "1d", 0, 0, 0.5], ["Sn", "2g", 0, 0.5, 0.6348], ["Sn", "2g", 0, 0.5, 0.8697]]}}, "values": {"formation_energy_eV_per_atom": -0.354, "energy_above_hull_meV_per_atom": 104, "cohesive_energy_eV_per_atom": 3.22, "band_gap_eV": 0.0, "states_at_fermi_level_per_eV_per_atom": 0.38, "unenhanced_sommerfeld_coefficient_mJ_per_K2_per_mol_of_atoms": 0.9, "density_g_per_cm3": 5.74, "volume_Å3_per_atom": 32.68, "magnetic_order": "none", "formation_energy_with_spin_orbit_eV_per_atom": -0.355, "band_gap_with_spin_orbit_eV": 0.0, "states_at_fermi_level_with_spin_orbit_per_eV_per_atom": 0.38, "dimensions_of_bonding": 3, "is_polar": false, "nearest_neighbours_Å": {"Sn–Sn": 2.99, "Mg–Sn": 3.01, "Ba–Sn": 3.92}, "neighbours": {"Ba": "14 Sn at 3.92 to 4.03 Å and 2 Mg at 3.98 Å [2 more Sn at 4.31 to 4.43 Å]", "Mg": "4 Sn at 3.01 Å and 4 Ba at 3.98 Å [4 more Sn at 3.73 Å]", "Sn1": "4 Sn at 3.01 Å, 4 Mg at 3.73 Å and 4 Ba at 3.98 Å", "Sn2 and Sn3": "4 Sn at 2.99 Å and 4 Ba at 3.92 Å [4 more Sn at 3.73 Å]", "Sn4": "5 Sn (4 at 2.99 and 1 at 3.01 Å) and 4 Ba at 4.01 Å [1 more Ba at 4.31 Å]", "Sn5": "2 Mg at 3.01 Å, 3 Sn at 3.01 Å and 4 Ba at 4.03 Å [1 more Ba at 4.43 Å]"}, "lowest_mixture_of_other_formulas": [{"formula": "BaSn2", "space_group": "P-3m1", "share_of_atoms": 0.525, "formation_energy_eV_per_atom": -0.696, "structure_is_from": "the Materials Project"}, {"formula": "Sn", "share_of_atoms": 0.275}, {"formula": "BaMg4Sn3", "space_group": "P4/mmm", "share_of_atoms": 0.2, "formation_energy_eV_per_atom": -0.464, "structure_is_by_analogy": true}], "energy_above_that_mixture_meV_per_atom": 104}, "notes_on_the_results": {"notes": ["DFT reaches this structure both by itself and after a learned potential has taken the relaxation's first steps. No distortion of lower symmetry was looked for, except any that an order of spins or orbitals brings, so the crystal may be unstable against one.", "No moments survive from a start with parallel spins."]}, "run_times": {"relaxation_and_ground_state": ["The learned potential PET-MAD, first guess at the structure, which DFT may not use (10 atoms): 17 s on 4 vCPUs (AMD EPYC).", "r²SCAN single point, 5 runs (10 atoms): from 11 s (100 k-points, light settings) to 28 s (294 k-points) on 4 vCPUs (AMD EPYC), summing to 1.8 min.", "r²SCAN relaxation, 4 runs (10 atoms): from 12 s (147 k-points, 7 steps) to 23 s (128 k-points, 11 steps) on 16 vCPUs (AMD EPYC), summing to 71 s.", "r²SCAN relaxation (10 atoms, 64 k-points, 6 steps): 24 s on 4 vCPUs (AMD EPYC).", "r²SCAN single point with band energies (10 atoms, 144 k-points, bands at 91 k-points): 15 s on 16 vCPUs (AMD EPYC).", "r²SCAN single point with density of states (10 atoms, 64 k-points, 512-point k-mesh for the density of states): 29 s on 4 vCPUs (AMD EPYC).", "r²SCAN+SOC single point with density of states (10 atoms, 64 k-points, 512-point k-mesh for the density of states): 40 s on 16 vCPUs (AMD EPYC).", "Together these used 45 vCPU-minutes."]}}